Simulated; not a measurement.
{"formula": "LaGaOSe2", "space_group": "Pca2_1", "property": "Seebeck coefficient against doping and temperature", "of": {"carriers": "holes"}, "method": {"name": "Boltzmann equation at a constant relaxation time, on r²SCAN's bands with spin–orbit coupling", "program": "The DFT code and BoltzTraP2 26.3.1", "known_error": "In our only tests with gaps over 1 eV in r²SCAN, on three oxides and TiCoSb, whose gaps reach 2.2 eV, it fell short of all 14 measured coefficients, typically by a third. Our checks add no k-points between the lines that a note describes, so a value can occasionally be off by several times what they show, above all where many bands cross near an edge, as in a supercell."}, "notes": ["Each mass is that of one parabolic band with as many holes and the same conductivity or Seebeck coefficient.", "The values without an axis are for grains of all orientations side by side.", "While one sign of carrier conducts, the coefficient depends on how the relaxation time changes with energy, and not on its length. The second set of values has scattering in proportion to the density of states, which in doped crystals missed measurements by more, nearly always falling short, and sometimes had the wrong sign.", "Doping only moves the Fermi level in the static crystal's bands, which is crude at 10²¹ per cm³. Phonon drag and polarons are left out, and whether the crystal can be so doped or so heated isn't calculated.", "The remaining notes are on the crystal's structure and ground state.", "The gap in r²SCAN is typically 20 to 30% too narrow, by our tests."], "structure": {"cell": {"a": 6, "b": 12.294, "c": 5.978}, "sites": [["La", "4a", 0.0025, 0.0953, 0], ["Ga", "4a", 0.0787, 0.3985, 0.4099], ["O", "4a", 0.2507, 0.9986, 0.7469], ["Se", "4a", 0.0068, 0.7795, 1.0021], ["Se", "4a", 0.0279, 0.4155, 1.0062]], "relaxed_in": "r²SCAN", "starting_structure": "a calculated one from the Materials Project"}, "values": {"net_doping_per_cm3": [1e+18, 1e+19, 1e+20, 1e+21], "seebeck_coefficient_microvolt_per_K": {"300 K": [437, 246, 99, 45], "600 K": [557, 362, 187, 88], "900 K": [640, 443, 257, 121]}, "seebeck_coefficient_with_scattering_by_density_of_states_microvolt_per_K": {"300 K": [370, 179, 33, 10], "600 K": [470, 274, 98, 21], "900 K": [538, 341, 155, 37]}, "seebeck_coefficient_by_axis_microvolt_per_K": {"a": {"300 K": [434, 243, 98, 48], "600 K": [558, 363, 191, 92], "900 K": [644, 448, 263, 125]}, "b": {"300 K": [448, 257, 100, 21], "600 K": [549, 352, 169, 52], "900 K": [612, 415, 225, 86]}, "c": {"300 K": [434, 244, 99, 50], "600 K": [560, 365, 193, 95], "900 K": [648, 451, 266, 128]}}, "conductivity_over_relaxation_time_1e18_per_ohm_m_s": {"300 K": [0.037, 0.36, 2.7, 15], "600 K": [0.026, 0.26, 2.2, 15], "900 K": [0.02, 0.2, 1.9, 14]}, "conductivity_over_relaxation_time_by_axis_1e18_per_ohm_m_s": {"a": {"300 K": [0.047, 0.45, 3.3, 20], "600 K": [0.033, 0.32, 2.8, 19], "900 K": [0.025, 0.25, 2.4, 18]}, "b": {"300 K": [0.022, 0.22, 1.8, 6.5], "600 K": [0.016, 0.16, 1.4, 6.0], "900 K": [0.011, 0.11, 1.0, 5.5]}, "c": {"300 K": [0.043, 0.41, 3.1, 19], "600 K": [0.03, 0.3, 2.6, 19], "900 K": [0.024, 0.24, 2.2, 18]}}, "undoped_seebeck_coefficient_microvolt_per_K": {"900 K": 195}, "undoped_seebeck_coefficient_with_scattering_by_density_of_states_microvolt_per_K": {"900 K": 476}, "undoped_seebeck_coefficient_by_axis_microvolt_per_K": {"a": {"900 K": 100}, "b": {"900 K": 1085}, "c": {"900 K": 57}}, "undoped_conductivity_over_relaxation_time_1e18_per_ohm_m_s": {"900 K": 2.3e-05}, "undoped_conductivity_over_relaxation_time_by_axis_1e18_per_ohm_m_s": {"a": {"900 K": 3.1e-05}, "b": {"900 K": 8e-06}, "c": {"900 K": 3e-05}}, "undoped_carriers_of_each_sign_per_cm3": {"900 K": 660000000000000.0}, "fermi_level_below_the_valence_band_top_eV": {"300 K": [-0.07, 0.0, 0.09, 0.29], "600 K": [-0.21, -0.08, 0.05, 0.28], "900 K": [-0.38, -0.2, -0.01, 0.25]}, "conductivity_mass_in_electron_masses": {"300 K": [0.76, 0.79, 1.0, 1.9], "600 K": [1.1, 1.1, 1.3, 1.9], "900 K": [1.4, 1.4, 1.5, 2.0]}, "seebeck_mass_in_electron_masses": {"300 K": [0.64, 0.66, 0.76, 1.5], "600 K": [0.82, 0.83, 0.93, 1.5], "900 K": [1.0, 1.0, 1.1, 1.5]}, "highest_power_factor_over_relaxation_time_1e10_W_per_m_K2_s": {"300 K": 3.2, "600 K": 11, "900 K": 20}, "doping_at_that_power_factor_per_cm3": {"300 K": 8e+20, "600 K": 1e+21, "900 K": 1e+21}, "seebeck_coefficient_at_that_power_factor_microvolt_per_K": {"300 K": 49, "600 K": 88, "900 K": 121}, "with_a_coefficient_of_at_least_100_microvolt_per_K": {"highest_power_factor_over_relaxation_time_1e10_W_per_m_K2_s": {"300 K": 2.8, "600 K": 11}, "doping_at_that_power_factor_per_cm3": {"300 K": 5e+19, "600 K": 7e+20}, "seebeck_coefficient_at_that_power_factor_microvolt_per_K": {"300 K": 136, "600 K": 101}}, "gap_of_these_bands_eV": 1.94}, "ground_state": {"method": "r²SCAN", "program": "dft", "energy_above_hull_meV_per_atom": 0, "magnetic_order": "none"}, "notes_on_the_results": {"notes": ["The bands have a gap of 1.94 eV, against a gap of 2.07 eV without spin–orbit coupling. r²SCAN puts empty f bands too low and filled ones too high, so these results would be unreliable if the narrow f bands of La lay near a band edge, which this calculation doesn't tell.", "The sums count the calculated bands' states within 1.2 eV of the band edges, with BoltzTraP2's limit on the Fermi function's argument (fd._FD_XMAX) set to 60. For the second set, our script finds the mean squared velocity at each energy in bins of 0.005 meV, on up to eight randomly shifted k-meshes.", "BoltzTraP2 interpolated the bands from 297 k-points that symmetry leaves distinct, and misses further points near the edges by about 1 meV. The crystal's lattice planes lie up to 12.3 Å apart, so each k-point near a band edge was put on a line of 16 across the zone, at right angles to those planes. As a check, the sums were repeated with lines of half as many, and with a Fourier series that is smoother from one line to the next, each time with other random shifts. That changes the given tables of Seebeck coefficients and conductivities by 4% or less, with a coefficient's size taken as at least 86 μV/K and at most 500.", "The undoped values hang on the gap, and the coefficient above all on the assumption that electrons and holes have the same relaxation time. At 900 K they hold only for a perfect crystal, since a real one's defects can outnumber so few carriers. At 300 and 600 K so few carriers cross the gap that they aren't given.", "The highest power factor is sought among the dopings of 10¹⁷ to 10²¹ per cm³ that give the coefficient the carriers' own sign, and leave the Fermi level within 0.5 eV of the gap. At 600 and 900 K it is still rising at one of those limits. At 300 and 600 K its coefficient is under 100 μV/K in size, so the carriers' own conduction of heat would leave a poor thermoelectric."]}, "run_times": {"this_property": ["r²SCAN+SOC single point with band energies, 3 runs (20 atoms, 24 k-points): from 34 s (bands at 9 k-points) to 1.7 min (bands at 51 k-points) on 16 vCPUs (AMD EPYC), summing to 3.1 min.", "r²SCAN+SOC single point with band energies, 2 runs (20 atoms, 24 k-points, bands at 120 k-points): 6.0 to 6.4 min each on 16 vCPUs (Intel Xeon).", "BoltzTraP2, band interpolation and Boltzmann transport, 3 runs (20 atoms, 24 bands): from 20 s (164 irreducible k-points) to 27 s (297 irreducible k-points) on 4 vCPUs (AMD EPYC), summing to 71 s.", "Together these used 4.2 vCPU-hours."]}}